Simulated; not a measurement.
{"formula": "Ga2Ge2O7", "space_group": "C2/m", "property": "lattice thermal conductivity", "of": {"temperature_K": 300}, "method": {"name": "harmonic phonons by finite displacements in r²SCAN", "program": "Our DFT code for the forces and phonopy 4.13 for the interpolation, with our own scripts for the force constants and sums", "known_error": "In our tests of r²SCAN, 11 of 136 crystals with a measured structure had an imaginary mode, and in 7 crystals whose lowest mode was at 20i to 73i cm⁻¹, VASP's lay within 9 cm⁻¹ of it."}, "notes": ["Wavevectors q are in the reciprocal axes of the conventional cell. After ≡ comes the shortest equivalent one.", "The remaining notes are on the crystal's structure and ground state.", "The gap in r²SCAN is typically 20 to 30% too narrow, by our tests."], "caution": "Some of these results are doubtful; see the notes after them.", "values": {"conductivity_W_per_m_K": null}, "structure": {"cell": {"a": 6.114, "b": 8.454, "c": 4.888, "beta": 101.78}, "sites": [["Ga", "4g", 0, 0.309, 0], ["Ge", "4i", 0.2488, 0, 0.3944], ["O", "2c", 0, 0, 0.5], ["O", "4i", 0.4291, 0, 0.7354], ["O", "8j", 0.2362, 0.1771, 0.2017]], "relaxed_in": "r²SCAN", "starting_structure": "a calculated one from the Open Quantum Materials Database"}, "ground_state": {"method": "r²SCAN", "program": "our DFT code", "energy_above_hull_meV_per_atom": 82, "magnetic_order": "none"}, "notes_on_the_results": {"notes": ["No conductivity was calculated, since the Boltzmann equation needs every phonon to be real.", "There are imaginary modes at 6 of the 6 wavevectors that were calculated. The lowest calculated mode is 70i cm⁻¹ at q = (1, 0, 1/2) ≡ (0, 1, 1/2). It has 69% of its kinetic energy on O and 28% on Ge. O moves furthest. So the crystal would distort at 0 K, unless zero-point motion prevents it. Heat can make such a structure stable, which harmonic phonons can't show.", "The remaining notes are on the crystal's structure and ground state.", "Another structure of this formula, one built by analogy in space group C2/c, lies 47 meV per atom below the crystal."]}, "run_times": {"this_property": ["Our DFT code, r²SCAN single point, 23 runs (11 atoms, 192 k-points): 15 to 34 s each on 4 vCPUs (AMD EPYC), summing to 9.6 min.", "Our DFT code, r²SCAN single point, 67 runs (22 atoms, 96 k-points): 12 to 19 s each on 16 vCPUs, summing to 17 min.", "Our DFT code, r²SCAN DFPT permittivity and Born charges with their ground state (11 atoms, 80 k-points, further k-points of its own for the field's response): 11 s on 16 vCPUs (AMD EPYC).", "phonopy, phonon spectrum and thermal properties from given force constants (11 atoms): 10 s on 4 vCPUs (Intel Xeon).", "phonopy, phonon density of states from given force constants (11 atoms): 4 s on 4 vCPUs (Intel Xeon).", "Together these used 5.2 vCPU-hours."]}}